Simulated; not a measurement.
{"formula": "Ca3Lu4O9", "space_group": "R3", "property": "large polarons", "method": {"name": "r²SCAN, by Fröhlich's model and Feynman's solution of it, from the band masses, the Born charges and the vibrations at Γ", "program": "dft", "known_error": "In our tests on six simple semiconductors and halides, the electrons' coupling lay within 20% of the value that follows from measurements in five (listed by Devreese, arXiv:cond-mat/0004497) and was half of it in CuCl (whose measured phonon we took from memory), and holes, edges of d or f bands and compounds of Pb, Bi or Po weren't tested."}, "notes": ["r²SCAN puts lutetium's filled 4f level too high, which may make the holes too heavy. In our tests on 66 wide-gap oxides of Lu, their conductivity mass in r²SCAN was typically 1.5 times that on HSE06's bands, and in 20 it was over twice that.", "Masses are in electron masses, at the polar phonons' energy from each band edge, and α is the Fröhlich coupling. The model leaves out short-range forces, which can trap a carrier whatever its α.", "Here k is in the reciprocal vectors of the cell that is given.", "The remaining notes are on the crystal's structure and ground state.", "The gap in r²SCAN is typically 20 to 30% too narrow, by our tests."], "values": {"electron_frohlich_coupling": 2.01, "electron_polaron_binding_meV": 132, "electron_polaron_mass_m_e": 0.66, "hole_frohlich_coupling": 4.81, "hole_polaron_binding_meV": 331, "hole_polaron_mass_m_e": null, "mean_longitudinal_polar_phonon_meV": 64}, "structure": {"cell": {"a": 5.705, "c": 24.493}, "sites": [["Ca", "3a", 0, 0, 0], ["Ca", "3a", 0, 0, 0.1749], ["Ca", "3a", 0, 0, 0.5614], ["Lu", "3a", 0, 0, 0.3054], ["Lu", "3a", 0, 0, 0.4308], ["Lu", "3a", 0, 0, 0.7431], ["Lu", "3a", 0, 0, 0.8702], ["O", "9b", 0.0246, 0.7167, 0.3701], ["O", "9b", 0.0585, 0.3444, 0.4793], ["O", "9b", 0.0575, 0.7159, 0.919]], "relaxed_in": "r²SCAN", "starting_structure": "a guess, made by putting other elements into another crystal's structure, and relaxing or resizing it with learned potentials"}, "ground_state": {"method": "r²SCAN", "program": "dft", "energy_above_hull_meV_per_atom": 96, "magnetic_order": "none"}, "notes_on_the_results": {"notes": ["ε∞ is 3.71 and ε₀ is 15.9, and 1/ε∞ − 1/ε₀, as a mean over directions, is 0.206. The longitudinal polar modes that screen most lie between 37 and 79 meV.", "Electrons, at Γ: the conductivity mass is 0.44, and α uses ⟨√m⟩² = 0.44. Summed over the polar modes, α is 2.01, and with a mean phonon of 64 meV the length √(ħ/2mω) is 11.7 Å. The polaron is bound by 132 meV, and its mass is 0.66.", "Holes, at Γ: the conductivity mass is 2.3, and α uses ⟨√m⟩² = 2.5. Summed over the polar modes, α is 4.81, and with a mean phonon of 64 meV the length √(ħ/2mω) is 4.8 Å. The polaron is bound by 331 meV, and its mass is 15. With the band's anisotropy, the coupling adds to the polaron's mass, to first order, as α = 7.33 would in a round band. By direction and band, the masses run from about 0.49 to 6.9 or more, so one mass stands for them only roughly. The polaron's mass counts as no value, since at so strong a coupling it rises steeply with any error in α, and the carrier may trap itself. Another valley at the zone-boundary point k = (0, 0.5, 1), 0.10 eV further from the gap, is left out.", "Each band within 0.12 eV of an edge is calculated out to 0.4 Å⁻¹ from it, and interpolated smoothly between the calculated directions. The conductivity mass is from the carriers' mean squared speed in those bands, by Boltzmann's weights. Their kT is set to two fifths of the phonons' energy, so that a parabolic band's current would be carried at that energy.", "For the coupling and the range of masses, a band is taken as a parabola in each direction, which understates α and the polaron's mass where it flattens further out. Where it doesn't reach the phonons' energy, the parabola is fitted where it comes nearest to that, and is rough. In the coupling, a split-off band counts by its Boltzmann factor at 300 K, or is left out if it's over 0.04 eV away and flat in some direction. A polaron's mass is the conductivity mass times the factor that Feynman's whole solution gives for the ellipsoid that best fits its band."]}, "run_times": {"this_property": ["r²SCAN DFPT Γ-point phonons, permittivity and Born charges with their ground state (16 atoms, 49 k-points, further k-points of its own for the field's response): 48 s on 16 vCPUs (AMD EPYC).", "r²SCAN single point with band energies (16 atoms, 49 k-points, bands at 77 k-points): 17 s on 16 vCPUs (AMD EPYC).", "r²SCAN single point with band energies, 3 runs (16 atoms, 49 k-points, bands at 7 k-points): 11 to 19 s each on 4 vCPUs (AMD EPYC), summing to 42 s.", "Together these used 20 vCPU-minutes."]}}